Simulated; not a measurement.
{"formula": "Ti3O5", "space_group": "Cmcm", "property": "surface energy and band edges", "of": {"face": "(1 0 0)", "termination": "half a plane of Ti3O5, with Ti3O5 at 1.88 Å beneath it as cut"}, "method": {"name": "r²SCAN+U (U = 1.4 eV on Ti) on a slab", "program": "dft"}, "notes": ["The cut leaves half of one plane on each side, and a face that ends in a whole plane can have very different values.", "The cut breaks 12.0 Ti–O (1.95 to 2.04 Å) bonds per nm², for the two new faces together.", "In the slab, the orbitals that have a U started from the crystal's own filling. The free atoms were slightly shaken. The outer ions' other fillings weren't searched, and one may lie lower.", "The slab is bare and stoichiometric. A learned potential (PET-OMat) chose its cut and starting positions, from which r²SCAN+U relaxed it.", "The remaining notes are on the crystal's structure and ground state.", "r²SCAN+U can choose the wrong magnetic order, or give one to a crystal that really has none.", "A U can give moments to a compound with one d electron that really has none, as it does the metal SrVO₃, and VO₂, whose ions really pair."], "caution": "Some of these results are doubtful; see the notes after them.", "values": {"surface_energy_J_per_m2": null, "ionisation_energy_eV": null, "electron_affinity_eV": null}, "structure": {"cell": {"a": 3.76, "b": 9.893, "c": 10.068}, "sites": [["Ti", "4c", 0, 0.2018, 0.25], ["Ti", "8f", 0, 0.1275, 0.5601], ["O", "4c", 0, 0.7815, 0.25], ["O", "8f", 0, 0.0531, 0.1209], ["O", "8f", 0, 0.3188, 0.065]], "relaxed_in": "r²SCAN+U (U = 1.4 eV on Ti)", "starting_structure": "a calculated one from the Materials Project", "slab": {"atoms": 192, "thickness_A": 11.3, "surface_cell": {"a": 10.07, "b": 19.79, "gamma": 90.0}}}, "ground_state": {"method": "r²SCAN+U", "program": "dft", "energy_above_hull_meV_per_atom": 11, "magnetic_order": "antiferromagnetic"}, "notes_on_the_results": {"notes": ["The slab, or the cell that it's set against, may not have kept the crystal's state of spins and orbitals. So its figures are unreliable, and none is given as a value.", "The remaining notes are on the crystal's structure and ground state.", "The crystal lies 11 meV per atom above another structure of this formula, one from our own calculations in space group Cmc2_1."], "on_the_method": {"known_error": "None applies, since it gives no value."}}, "run_times": {"this_property": ["The learned potential PET-OMat, first guess at the structure, which DFT may not use (32 atoms): 7 s on 4 vCPUs (Intel Xeon).", "The learned potential PET-OMat, screening and relaxations of candidate slabs, 5 runs: from 13 s (at most 96 atoms) to 7.3 min (at most 200 atoms, 6 faces) on 16 vCPUs (AMD EPYC), summing to 14 min.", "r²SCAN+U relaxation in a fixed cell, 3 runs (spin-polarised): from 7.6 min (32 atoms, 104 k-points, 16 steps) to 46 min (128 atoms, 6 k-points, cell with vacuum, 18 steps) on 16 vCPUs (AMD EPYC), summing to 70 min.", "r²SCAN+U relaxation in a fixed cell, 2 runs (192 atoms, 6 k-points, spin-polarised, cell with vacuum): 47 min (15 steps) and 1.9 h (21 steps) on 32 vCPUs.", "r²SCAN+U single point, 6 runs (spin-polarised): from 17 s (32 atoms, 108 k-points) to 30 min (96 atoms, 24 k-points, cell with vacuum) on 16 vCPUs, summing to 45 min.", "r²SCAN+U single point (192 atoms, 6 k-points, spin-polarised, cell with vacuum): 5.0 min on 32 vCPUs (AMD EPYC).", "r²SCAN+U single point, unfinished (96 atoms, 88 k-points, spin-polarised, cell with vacuum): 30 min on 32 vCPUs (AMD EPYC).", "r²SCAN+U single point with band energies, 2 runs (32 atoms, bands at 1 k-point, spin-polarised): 8 s (24 k-points) and 13 s (48 k-points) on 16 vCPUs (AMD EPYC).", "HSE06 single point with band energies (32 atoms, 24 k-points, bands at 3 k-points, spin-polarised): 99 s on 16 vCPUs (AMD EPYC).", "Together these used 141 vCPU-hours.", "These runs were for 4 cuts of its faces together."]}}